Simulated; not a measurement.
{"formula": "La2IrIn8", "space_group": "P4/mmm", "property": "phonon-limited electrical resistivity", "method": {"name": "Harmonic phonons and their coupling to the electrons by linear response in r²SCAN, without spin–orbit coupling, and then the Boltzmann equation, whose result our own script scales to the converged plasma energy", "program": "dft", "known_error": "In our tests it gave 0.35 to 1.6 times the measured resistivities of 37 compounds, and typically 0.85 times."}, "notes": ["The mesh of phonons stands for a supercell 12 Å wide. The electrons' smearing of 0.4 eV, with which the phonons were calculated, can hide a weak charge-density wave. For the sums over the Fermi surface, the phonons and their coupling were interpolated onto a much denser mesh.", "The resistivity that is given without an axis is the inverse of the conductivity's mean over directions, the mean free path is a mean too, and the plasma energy a root mean square.", "Spin–orbit coupling is left out, which may matter with Ir.", "In our tests on 20 superconductors, λ in r²SCAN was typically 1.5 times the value inferred from experiment."], "caution": "Some of these results are doubtful; see the notes after them.", "structure": {"cell": {"a": 4.728, "c": 12.422}, "sites": [["La", "2g", 0, 0, 0.3045], ["Ir", "1a", 0, 0, 0], ["In", "2e", 0, 0.5, 0.5], ["In", "2h", 0.5, 0.5, 0.3053], ["In", "4i", 0, 0.5, 0.1181]], "relaxed_in": "r²SCAN", "starting_structure": "a measured one from the Crystallography Open Database"}, "values": {"resistivity_300K_microohm_cm": 22, "resistivity_by_axis_300K_microohm_cm": {"a": 18, "c": 47}, "resistivity_rise_300K_percent_per_K": 0.34, "resistivity_77K_microohm_cm": 4.6, "resistivity_of_8nm_wire_along_best_of_three_axes_300K_microohm_cm": 32, "current_weighted_mean_free_path_300K_nm": 8.4, "drude_lifetime_300K_fs": 11, "electronic_thermal_conductivity_by_wiedemann_franz_300K_W_per_m_K": 33, "plasma_energy_eV": 4.5, "plasma_energy_by_axis_eV": {"a": 5.1, "c": 3.1}, "root_mean_square_fermi_speed_1e6_m_per_s": 0.73, "states_of_both_spins_at_fermi_level_per_eV_per_atom": 0.38, "electron_phonon_coupling_lambda": 0.39, "transport_electron_phonon_coupling": 0.4, "phonon_energy_below_which_half_of_the_transport_coupling_lies_meV": 9.7, "phonon_energy_below_which_half_of_the_resistivity_at_77K_lies_meV": 9.3}, "ground_state": {"method": "r²SCAN", "program": "dft", "energy_above_hull_meV_per_atom": 2, "magnetic_order": "none"}, "notes_on_the_results": {"notes": ["In μΩ cm, the resistivity is 1207 times the transport coupling, λ_tr, over the square of the plasma energy in eV, times 0.98 for how fully 300 K excites the phonons, and times 0.97 for the rest: the current favours the states that scatter least, and the bands change within kT of the Fermi level. The rise with temperature and the value at 77 K are by Ziman's formula, which at 77 K lay 10 to 80% above the full Boltzmann equation in our tests.", "The wire is a square one along a, the best of three directions at right angles, whose walls scatter every electron diffusely. Wires in other directions may differ: in our two tests on cubic metals, they gave up to 7% more in NiAl, and about twice as much in ReO₃.", "The mean free path isn't scaled to the converged plasma energy, and its convergence with the mesh for the Fermi surface wasn't checked. With an eighth of the points on the mesh for the Fermi surface, the resistivity comes out within 1%, and the wire's differs by under 1%. The full mesh's density of states is within 3% of the converged one. The phonons' own mesh wasn't refined. The phonons were calculated directly at none of the wavevectors that would double the primitive cell, so an instability there could be missed."]}, "run_times": {"this_property": ["r²SCAN single point, 2 runs (11 atoms): 9 s (32 k-points) and 21 s (324 k-points) on 4 vCPUs (AMD EPYC).", "r²SCAN relaxation (11 atoms, 128 k-points, 2 steps): 8 s on 16 vCPUs (AMD EPYC).", "r²SCAN DFPT electron–phonon coupling with its ground state, Boltzmann resistivity and Eliashberg equations (11 atoms, 243 k-points, 9-point q-mesh, 4,608-point fine k- and q-mesh): 24 min on 60 vCPUs (Intel Xeon).", "Together these used 24 vCPU-hours."]}}